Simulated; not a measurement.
{"formula": "Co(NH3)2Cl2", "space_group": "C2/m", "property": "electronic permittivity and Born charges", "method": {"name": "HSE06 perturbation theory, with the ions held, on the structure from r²SCAN+U+rVV10 (U = 2.3 eV on Co), in its magnetic order", "program": "dft", "known_error": "In our tests of HSE06 on 15 magnetic insulators, beside four in which it gave no value or didn't finish, the electronic permittivity was typically 6% from the measured one, and no crystal's mean error was much over 10%, except in two compounds of Eu, whose values were 20 and 51% too high, but no tested crystal was molecular or hydrogen-bonded or was made of layers or chains."}, "notes": ["The indices and the reflectance, at normal incidence, hold well below the gap and above the vibrations, and the polarisability is by Clausius and Mossotti's relation. A single permittivity is a mean over directions, and the single index and the reflectance follow from the mean electronic permittivity. The principal indices are listed lowest first, and the birefringence is their spread.", "Tensors have x along a and y in the plane of a and b, and a Born tensor is that of the atom at its site's listed position, with a row for each direction of the field. An element's sites are numbered in the structure's order.", "The structure's stability wasn't tested in HSE06.", "The remaining notes are on the crystal's structure and ground state.", "In our tests on oxides, the gap in r²SCAN with a U missed measured ones by 0.5 eV on average, and was about as often too wide as too narrow.", "r²SCAN+U+rVV10 can choose the wrong magnetic order, or give one to a crystal that really has none.", "With a U, an order of the d orbitals can distort a crystal far more than it really does."], "caution": "The crystal's structure or ground state is in some doubt; see the notes after the results.", "values": {"electronic_permittivity": 2.9, "refractive_index": 1.7, "principal_refractive_indices": [1.653, 1.707, 1.744], "birefringence": 0.091, "reflectance_below_the_gap": 0.067, "electronic_polarisability_Å3_per_formula_unit": 10.8, "electronic_permittivity_tensor": [[2.82, 0, 0.09], [0, 3.04, 0], [0.09, 0, 2.82]], "born_charges_e": [{"site": "Co", "mean": 1.98, "tensor": [[1.82, 0, 0.14], [0, 2.39, 0], [0.13, 0, 1.75]]}, {"site": "N1", "mean": -0.83, "tensor": [[-0.83, 0, 0.12], [0, -0.7, 0], [0.15, 0, -0.97]]}, {"site": "N2", "mean": -0.85, "tensor": [[-0.99, 0, 0.14], [0, -0.71, 0], [0.11, 0, -0.85]]}, {"site": "H1", "mean": 0.33, "tensor": [[0.41, 0, 0.05], [0, 0.34, 0], [0, 0, 0.26]]}, {"site": "H2", "mean": 0.34, "tensor": [[0.27, 0, 0], [0, 0.34, 0], [0.05, 0, 0.41]]}, {"site": "H3", "mean": 0.35, "tensor": [[0.26, -0.06, 0], [-0.07, 0.3, -0.05], [0.02, -0.1, 0.47]]}, {"site": "H4", "mean": 0.34, "tensor": [[0.47, -0.1, 0.02], [-0.04, 0.3, -0.07], [0.01, -0.05, 0.26]]}, {"site": "Cl", "mean": -1.18, "tensor": [[-1.07, -0.02, -0.25], [-0.05, -1.44, -0.07], [-0.24, -0.03, -1.03]]}]}, "structure": {"cell": {"a": 11.181, "b": 7.393, "c": 7.931, "beta": 134.55}, "sites": [["Co", "4i", 0.2461, 0, 0.495], ["N", "4i", 0.2326, 0, 0.22], ["N", "4i", 0.2352, 0, 0.747], ["H", "4i", 0.3471, 0, 0.276], ["H", "4i", 0.3502, 0, 0.9168], ["H", "8j", 0.1691, 0.1094, 0.1118], ["H", "8j", 0.1721, 0.1094, 0.7304], ["Cl", "8j", 0.0342, 0.259, 0.2827]], "relaxed_in": "r²SCAN+U+rVV10 (U = 2.3 eV on Co)", "starting_structure": "a measured one, of the deuterated compound, from the Crystallography Open Database"}, "ground_state": {"method": "r²SCAN+U+rVV10", "program": "dft", "energy_above_hull_meV_per_atom": 0, "magnetic_order": "antiferromagnetic"}, "notes_on_the_results": {"notes": ["The remaining notes are on the crystal's structure and ground state.", "The crystal's structure is within 0.1 Å of space group Imma.", "The crystal's relaxation began in space group Imma with 22 atoms in the primitive cell, and didn't keep that symmetry.", "The lowest calculated mixture of competing phases rests on the fitted energy of Co, with which that metal's compounds are usually off by 0.1 eV for each of its atoms, and seldom by over 0.3. Alloys and other metal-rich compounds of Co are left out in r²SCAN+U+rVV10, and one of them might lower the mixture."]}, "run_times": {"this_property": ["HSE06 single point (44 atoms, 8 k-points, spin-polarised): 38 s on 16 vCPUs (Intel Xeon).", "HSE06 DFPT permittivity and Born charges with their ground state (44 atoms, 8 k-points, further k-points of its own for the field's response, spin-polarised): 2.8 min on 32 vCPUs (AMD EPYC).", "Together these used 99 vCPU-minutes."]}}